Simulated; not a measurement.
{"formula": "La2Mg15Al2", "space_group": "R-3m", "property": "optical response and colour of a metal", "method": {"name": "r²SCAN", "program": "dft", "known_error": "In our tests on 21 metals, its reflectance near 633 nm missed the measured one by 4 percentage points in the median, but by 19 to 28 in copper, TiN and AuAl₂, and in an earlier test by 38 in VN."}, "notes": ["The spectrum is that of independent particles, without local fields or spin–orbit coupling. The free electrons' damping isn't calculated, but taken as 0.1 eV. The transitions between bands are smeared by 0.1 eV, and their lifetimes, which would smooth peaks and dips, are left out.", "A reflectance is a flat surface's at normal incidence, and the colour is that of its mirror reflection in daylight. They and ε are means over polarisations. The film is free-standing and has that mean ε, and the sunlight is AM1.5G. The sphere is far smaller than the wavelength, and a value for a range is a mean over photon energy. The dip is the lowest clear local minimum from 390 to 750 nm, and its place is only rough.", "r²SCAN misplaces the f levels of La, so the transitions from or to them are unreliable.", "The lowest plasmon is taken as the first energy at which ε₁ rises through zero with an ε₂ under 2, or under 5 if that zero is sharp. The strongest peak of energy loss can lie far higher. Over 8 eV ε₁ often grazes zero, so the plasmon can be many eV wide, and another zero could have counted. Its energy hasn't been tested against measurement."], "structure": {"cell": {"a": 10.201, "c": 15.06}, "sites": [["La", "6c", 0, 0, 0.3233], ["Mg", "9d", 0.5, 0, 0.5], ["Mg", "18f", 0.2974, 0, 0], ["Mg", "18h", 0.1646, 0.8354, 0.4872], ["Al", "6c", 0, 0, 0.0925]], "relaxed_in": "r²SCAN", "starting_structure": "a calculated one from the Alexandria database"}, "values": {"unscreened_plasma_energy_of_free_electrons_eV": 2.96, "least_unscreened_plasma_energy_over_polarisations_eV": 2.88, "polarisation_of_plasmon_and_onset": "none, as they are those of the mean ε", "lowest_plasmon_eV": 11.09, "interband_onset_eV": null, "reflectance_percent": {"450 nm": 71, "550 nm": 74, "633 nm": 76, "650 nm": 76}, "permittivity_at_633_nm": {"ε1": -22, "ε2": 24}, "dip_in_reflectance": {"wavelength_nm": 480, "reflectance_percent": 70}, "interband_ε2": {"0.5 eV": 86, "0.75 eV": 61, "1 eV": 61, "1.25 eV": 60, "1.5 eV": 53, "2 eV": 23, "3 eV": 11, "5 eV": 1.9}, "plasmonic_quality_−ε1/ε2_at_633_nm": 0.9, "colour_CIELAB": {"L*": 89, "a*": 1, "b*": 2, "C*": 2}, "sunlight_absorbed_by_an_opaque_piece_percent": 28, "daylight_through_a_10_nm_film_percent": 19, "width_of_hyperbolic_range_eV": 0.0, "absorption_of_a_small_sphere_in_water_um2_per_um3": {"400 to 700 nm": 11, "700 to 1350 nm": 2.5}, "mean_interband_ε2_from_800_to_2500_nm": 63}, "ground_state": {"method": "r²SCAN", "program": "dft", "energy_above_hull_meV_per_atom": 43, "magnetic_order": "none"}, "notes_on_the_results": {"notes": ["The free electrons' plasma energy is 2.96 eV (2.9 across c and 3.1 along c). The mean ε₁ first rises through zero at 0.36 eV, but with an ε₂ of 107 that is too damped to count as a plasmon. The lowest zero that is sharp, or has little loss, is the plasmon at 11.09 eV.", "The mean ε₂ of the transitions between bands is already over 1 at 0.3 eV, the lowest energy that is looked at, so no onset is given. A clear window, in which it stays under 1 just above the plasmon, is looked for only where the plasmon lies under 5 eV.", "At 633 nm, depending on the polarisation, it reflects 76% across c and 74% along c, a contrast of 2 points.", "The absorption of a small sphere of it in water has no strong, clear peak between 0.5 and 5 eV, but rises to 185 μm² per μm³ by 5 eV. The sphere's plasmon needs ε₁ near −3.5 and a small ε₂.", "From 0.31 eV to 0.57 eV, ε₁ is negative for one polarisation and positive for another, and that is the widest of several such stretches. But to count as hyperbolic it has to be larger in size than ε₂ in both, and no such range is 0.05 eV wide. Within that stretch it comes nearest at 0.42 eV, where ε is 20 + 107i across c and −18 + 86i along c."]}, "run_times": {"this_property": ["r²SCAN single point with independent-particle optics (19 atoms, 175 k-points, 240 bands, k·p interpolation between the k-points): 54 s on 16 vCPUs (AMD EPYC)."]}}